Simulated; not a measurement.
{"formula": "Cs2(O2)F6", "space_group": "P1", "property": "Bader charges", "method": {"name": "r²SCAN, with Bader's analysis of the density", "program": "our DFT code", "known_error": "In our tests on over 100 crystals, our DFT code's and VASP's mean charges of an element differed by 0.01 e in the median, and by about 0.3 e at most, in perchlorates, where our DFT code's match a calculation with all the electrons."}, "notes": ["Sites are numbered by element in the order of the structure's list, and are given only where an element's atoms differ by 0.05 e or more.", "A Bader charge is not an oxidation state: in a salt it's usually smaller, and in an alloy it also counts how the atoms share the space.", "Our own script averages the atoms' charges, and gives any maximum of the density on a bond between two like atoms of a non-metal or metalloid to those atoms.", "The remaining notes are on the crystal's structure and ground state.", "DFT overbinds the F₃⁻ ion. In our test of the free ion, F⁻ and F₂ bind by 1.03 eV in CCSD(T), but by 1.76 in r²SCAN and 1.24 in HSE06. So a crystal that holds it can seem more stable than it is, by about that difference for each ion. In our tests on three salts of Br₃⁻ and I₃⁻, which are measured from the solid halogens, r²SCAN and HSE06 differed by under 0.1 eV, against 0.6 to 0.7 for those of F₃⁻.", "The gap of a halide in r²SCAN is typically 25 to 35% too narrow, by our tests."], "caution": "The crystal's structure or ground state is in some doubt; see the notes after the results.", "values": {"mean_charges_e": {"Cs": 0.94, "O": 0.27, "F": -0.4}, "charges_of_unlike_sites_e": {"F1": -0.31, "F2": -0.13, "F3": -0.49, "F4": -0.39, "F5": -0.57, "F6": -0.53}, "mean_basin_volumes_Å3": {"Cs": 36.0, "O": 10.3, "F": 16.1}}, "structure": {"cell": {"a": 5.598, "b": 6.473, "c": 6.263, "alpha": 62.91, "beta": 88.33, "gamma": 89.88}, "sites": [["Cs", "1a", 0, 0, 0], ["Cs", "1a", 0.4846, 0.2916, 0.391], ["O", "1a", 0.8053, 0.6118, 0.752], ["O", "1a", 0.9475, 0.6812, 0.5953], ["F", "1a", 0.4585, 0.7158, 0.4865], ["F", "1a", 0.4865, 0.929, 0.2105], ["F", "1a", 0.5058, 0.1705, 0.9181], ["F", "1a", 0.9386, 0.4961, 0.0214], ["F", "1a", 0.982, 0.0071, 0.5052], ["F", "1a", 0.9894, 0.4427, 0.5076]], "relaxed_in": "r²SCAN", "starting_structure": "a calculated one from the Alexandria database"}, "ground_state": {"method": "r²SCAN", "program": "our DFT code", "energy_above_hull_meV_per_atom": 29, "magnetic_order": "none"}, "notes_on_the_results": {"notes": ["The basins leave out 6% of the cell, where the density is under 0.001 electrons per bohr³.", "The remaining notes are on the crystal's structure and ground state.", "The crystal's relaxation moved far from the starting structure."]}, "run_times": {"this_property": ["Our DFT code, r²SCAN single point with Bader charges (10 atoms, 216 k-points): 25 s on 16 vCPUs (Intel Xeon)."]}}